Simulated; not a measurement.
{"formula": "Ca2Co5B4", "space_group": "Fmmm", "property": "magnetic moments under pressure", "method": {"name": "r²SCAN, from cells of slightly less and more volume with the shape and atoms relaxed, at 0 K", "program": "dft", "known_error": "In our tests of r²SCAN on three strongly magnetic metals, the net moment's fall with pressure was within 12% of the measured one in two of them, but three times too small in YFe₂, and in 29 crystals whose d ln m/d ln V was 1 or more, another meta-GGA found no magnetic order in half, and typically differed by a factor of two in the rest."}, "notes": ["The remaining notes are on the crystal's structure and ground state.", "r²SCAN puts the magnetic metals Cr, Fe and Co too low in energy beside many of their compounds, so one that has been made can seem unstable, most of all where that element is among its competing phases."], "caution": "The crystal's structure or ground state is in some doubt; see the notes after the results.", "structure": {"cell": {"a": 5.068, "b": 9.309, "c": 10.447}, "sites": [["Ca", "8i", 0, 0, 0.3551], ["Co", "4a", 0, 0, 0], ["Co", "8e", 0.25, 0.25, 0], ["Co", "8f", 0.25, 0.25, 0.25], ["B", "16m", 0, 0.162, 0.1287]], "relaxed_in": "r²SCAN", "starting_structure": "a calculated one from the Open Quantum Materials Database"}, "values": {"log_moment_slope_with_log_volume": null, "hydrostatic_bulk_modulus_GPa": 167}, "ground_state": {"method": "r²SCAN", "program": "dft", "energy_above_hull_meV_per_atom": 33, "magnetic_order": "ferromagnetic", "kind_of_order_is_decided_in_this_method": false}, "notes_on_the_results": {"notes": ["With 2% less and more volume (steps of 0.02 in ln V), and the shape and atoms relaxed, in the same magnetic order, the pressure changes by +3.48 and −3.18 GPa, which is a bulk modulus of 167 GPa. Each 1% of volume changes a by 0.33%, b by 0.45% and c by 0.23%.", "The moments are too weak for a slope, at 0.026 μB per atom. From the squeezed cell to the stretched one, the integral of the spin density's size is 0.000, 0.026 and 0.051 μB per atom.", "The remaining notes are on the crystal's structure and ground state.", "DFT often gives a metal weak moments that the real one lacks, so this one's may not be real."]}, "run_times": {"this_property": ["r²SCAN relaxation in a fixed cell, 7 runs (11 atoms, 768 k-points, spin-polarised): from 43 s (2 steps) to 93 s (4 steps) on 16 vCPUs (Intel Xeon), summing to 7.0 min."]}}